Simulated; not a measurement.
{"film": "amorphous InGaZnO₄ of low density (4.75 g/cm³)", "defect": "one added H", "series": "Added H atoms in amorphous InGaZnO₄ of low density (4.75 g/cm³), from site to site", "method": "Plane-wave PAW DFT in our DFT code, at the one k-point (¼, ¼, ¼) and at the film's own fixed lattice. r²SCAN found the structures, with the middle of a smooth cutoff at 330 eV in the searches and then at 540 eV. HSE06, DD-PBE0 and HISS are single points at those structures, at 510 eV. DD-PBE0 has 1/ε∞ = 0.337 of exact exchange, by the film's calculated ε∞, and HISS is a double range-separated hybrid. An even number of electrons was relaxed without spin, and then tested for a lower magnetic state in r²SCAN, but in the hybrids only at saddles with a narrow gap. \"HSE06, relaxed\" is no single point, but has each structure converged again in HSE06. At each charge DFT relaxed starting structures about the site, and for a full shell that stayed there a learned potential proposed more. The lowest form at the site was taken, which needn't be the lowest in the cell. Where hops were searched, it then settled, step by step, into any lower minimum that it reaches with its electrons kept, either over less than 0.2 eV or, if that minimum is no hop away, by a way no higher than its lowest hop. Values are for the settled form unless they say otherwise. H was searched throughout one sphere, of radius 3.5 Å about an O, so its forms lie at different places. At +1 it's a hydroxyl. At −1 it was searched as H⁻ on metal, and separately as a hydroxyl beside two electrons that metals trap within 4.2 Å of the H, and a level takes the lower of those in each method unless it says otherwise. That second search mostly began by drawing two metals together as the O between them made way. It had no learned potential, hops or settling, so how fast its form arises is unknown, and charge 0 wasn't started from it. A formation energy has the Fermi level at the conduction edge, counts O from ½O₂ and H from ½H₂ at rest, and has Kumagai and Oba's correction for a charge's images. A level (q/q′) is the Fermi level at which those charges tie. Levels are counted from the same method's conduction edge in the perfect cell, with its atoms at rest, so a negative one is in the gap and a positive one in the band. That edge is at Γ, from a 2×2×2 mesh. Electrons that spread over more than a quarter of the atoms are the band's, and give no value. Atoms' shares and charges, lengths and harmonic wavenumbers are r²SCAN's. A free energy adds the ideal gas and three modes for each atom that comes or goes, and no other change in the film's vibrations or edges. To see whether the glass itself had relaxed, each full shell's form was undone, with any missing O put back in the best of up to 25 holes. A form one hop away wasn't, and may include such a gain. It's the end of one of the lowest few hops, and others may end lower. In, Ga and Zn count as bonded to O within 2.65, 2.35 and 2.5 Å, and to H within 2.45, 2.2 and 2.25. A bond to O is broken or made if it passes that by 0.15 Å on both sides. Coordinates are in Å from the O, the vacant site, the H or the middle of two H.", "film's_making": "The film is modelled by 8 cubic, periodic and stoichiometric cells of 168 atoms, with no surface and no hydrogen of their own. A learned potential cooled each from a melt, at 10 K/ps from 1,900 to 700 K, in a swollen box that it then released, which left it less dense, with wider voids. r²SCAN relaxed the cells to zero pressure, though a cube keeps a shear stress of about 1 GPa, and aged them: it put a vacancy (neutral, and +2) or a proton at each O, or a hydride beside each metal atom, relaxed, undid that and relaxed again, and kept any form that was over 0.04 eV lower with no O–O or metal–metal bond. A wider search can still find lower ones. A sputtered or ALD film isn't made so, and its structure may differ.", "known_errors": "At 34 sites r²SCAN's search was repeated with twice the effort and another seed. Of their 60 forms, 49 kept their energy within 0.05 eV. Seven came out lower, by up to 0.4 eV (about 30% of r²SCAN's gap), and four higher, by up to 0.75. Forms in five compositions were relaxed again in cells eight times as large, in r²SCAN at the lower cutoff and with no new search. Some bare vacancies then gave their electrons to the band, and fell by 0.4 to 1.5 eV (30% of r²SCAN's gap or more), so the small cell can hold forms that a film wouldn't. They were all three neutral ones whose filled level lay within 0.3 eV of the conduction edge, three of 13 from there to 0.7, and seven of nine at +1 within 0.6, but none of 13 deeper forms. With electrons kept at the defect, 39 levels moved by 0.05 eV (root mean square; 4% of that gap), and 81 formation energies by 0.06, but 20 others, in which more than five atoms move over 0.5 Å, by 0.18 (15%). At the same structures, 16 r²SCAN levels differed in VASP by 0.04 eV, and 40 formation energies by 0.07 (root mean squares; 3 and 5% of the gap). From each method's conduction edge, 29 levels lay on average 0.57 eV higher in r²SCAN than in the RPA with G₀W₀'s edge, and 0.40 higher in HSE06 (19 and 14% of G₀W₀'s gap). DD-PBE0's and HISS's differed from the RPA's by 2 and 5% of it (root mean squares), though their gaps are 17% wider. Those tests were made before the hydroxyl was searched at −1. With about twice the starts its energy stayed within 0.05 eV at 17 of 24 sites, fell at six, by up to 0.3 eV (about 25% of r²SCAN's gap), and rose at one, by 0.4. A site then also starts from the whole cell's other minima, which lowered about one in eight, by a median of 0.3 eV and up to 1.2. Others may be missed by as much. In cells eight times as large, 20 forms with two electrons trapped beside one H were relaxed again too. Five of the nine whose filled level lay over r²SCAN's conduction edge or within 0.3 eV of it gave them to the band, but none of 11 deeper ones. With their electrons kept, their levels moved by 0.05 eV (root mean square; 3% of r²SCAN's gap). With the hydroxyl, 13 r²SCAN levels differed in VASP by 0.02 eV (2% of the gap), and 11 lay on average 0.57 eV over the RPA's, HSE06's 0.36 over, DD-PBE0's 0.04 under and HISS's 0.06 over (19, 12, 1 and 2% of G₀W₀'s gap). The correction for images puts its whole charge at the H, which by a model of two point charges lowers its level by about 0.02 eV.", "lab_check": "We found no measured thermodynamic level or formation energy of this defect in an amorphous film, so those and their trends with composition are unchecked. r²SCAN and HSE06 make H a shallow donor in crystalline ZnO, In₂O₃ and β-Ga₂O₃, as H or muonium is observed to be, while DD-PBE0 and HISS put its (+1/−1) level 0.3 eV under β-Ga₂O₃'s conduction edge. In dense amorphous InGaZnO₄ each method makes the lowest H⁺ stabler than the lowest H⁻ up to the conduction edge, in all eight cells, and in HSE06 no neutral atom was stable at any of 58 sites, as measured carriers and muons imply. A hydroxyl beside two trapped electrons, which was searched after that check, is stabler than the cell's lowest H⁺ at the edge in one of them in DD-PBE0 and HISS, and in none in r²SCAN or HSE06. With no bar set, H⁻'s filled level there (at the 50 or so sites where it stood out from the valence band) was on average 27% shallower in HSE06 than a measured state that grows with H but may be OH's, and 3 to 6% deeper in HISS and DD-PBE0. Five of hydrogen's harmonic wavenumbers in crystalline ZnO and In₂O₃ were 5.3% from measured ones in r²SCAN (root mean square, with the stretches' anharmonicity taken out), which just misses our bar of 5%. HSE06's gap of amorphous InGaZnO₄ is 21% under measured ones, and DD-PBE0's and HISS's are 8 to 9% over.", "cell": {"atoms": "In24 Ga24 Zn24 O96", "side_Å": 13.71, "film's_density_g/cm³": 4.75}, "site": "cell 4, site 149, an O that was chosen at random, apart from its cell's others", "cell's_gap_eV": {"r²SCAN": 1.08, "HSE06": 2.24, "DD-PBE0": 3.78, "HISS": 3.04, "HSE06, relaxed": 2.31}, "calculated_static_permittivity_in_the_correction": 8.0, "charges": [{"charge": "+1", "starting_structures": "47, of which 7 went to another place or bonding", "hydrogen_is": "a hydroxyl", "hydrogen": [{"nearest_O_Å": 1.042, "next_O_Å": 1.48, "between_those_O_Å": 2.52, "nearest_O's_metals": "Zn at 2.05 Å (4 O), In at 2.10 Å (5 O), Zn at 2.10 Å (4 O)", "Bader_charge_e": 0.63}], "from_the_chosen_site_Å": 1.87, "film's_change": {"furthest_move": "Zn by 2.52 Å", "move_over_0.5_Å": "3 Zn, 1 In and 5 O", "bonds_broken": "2 In–O and 2 Zn–O", "bonds_made": "2 In–O and 3 Zn–O"}, "atoms_within_3.5_Å_xyz": "H 0.00 0.00 0.00; O 0.02 -1.00 0.30; O -0.20 1.40 -0.44; Zn -1.30 -1.85 -1.09; In 0.14 -0.88 2.39; Ga -0.76 1.22 -2.16; Zn 1.53 -2.01 -0.65; Zn -0.74 2.52 0.94; O 2.66 -0.34 -0.90; O 1.80 0.66 2.17; O -1.92 -0.33 -2.45; O 0.75 0.77 -3.08; O 0.22 -2.69 -1.85; O -3.02 -1.60 -0.36; In 3.12 1.37 0.49; Ga 2.39 0.83 -2.33; O -2.22 1.68 2.08", "H's_wavenumbers_cm⁻¹": [2287, 1374, 1095], "formation_energy_eV": {"r²SCAN": -1.08, "HSE06": -0.85, "DD-PBE0": -0.22, "HISS": -0.49, "HSE06, relaxed": -0.82}, "of_which_the_images'_correction_in_r²SCAN_eV": 0.08}, {"charge": "0", "searched_without": "any start from the hydroxyl beside trapped electrons, which with one electron may be a form too, and the lowest", "starting_structures": "2, of which 1 trapped their charge elsewhere in the film and 1 gave electrons to the conduction band", "no_form": "r²SCAN found none here, and the hybrids weren't tried."}, {"charge": "−1", "searched_as": "H⁻ on metal", "starting_structures": "45, of which 7 went to another place or bonding", "hydrogen_is": "H on metal", "hydrogen": [{"nearest_O_Å": 2.712, "its_metals": "In at 1.76 Å (4 O)", "Bader_charge_e": -0.37}], "from_the_chosen_site_Å": 2.96, "film's_change": {"furthest_move": "O by 0.63 Å", "move_over_0.5_Å": "2 O", "bonds_broken": "1 Zn–O", "bonds_made": "1 Zn–O"}, "atoms_within_3.5_Å_xyz": "H 0.00 0.00 0.00; In -0.67 -1.62 0.07; Ga 2.35 -0.62 -1.13; O 1.46 0.49 -2.23; O -2.07 -0.79 1.64; Zn 1.87 0.76 1.90; O 1.25 -2.17 -1.26; O 2.89 -0.07 0.56; O 0.56 -0.22 3.03; Ga -1.20 0.31 2.88; O -1.74 -0.22 -2.77; O -1.56 1.98 2.13; In -3.27 0.35 0.42; O 0.84 3.16 -0.59; O -2.63 1.96 -0.75; O 0.14 -3.26 0.99; Zn 1.03 2.33 -2.30; O -2.40 -2.35 -0.86; In 0.04 3.23 1.32", "H's_wavenumbers_cm⁻¹": [1622, 717, 408], "highest_filled_Kohn–Sham_level_with_over_8%_on_H,_where_near_or_over_the_valence_edge_eV": {"HSE06": -2.63}, "formation_energy_eV": {"r²SCAN": 0.37, "HSE06": 0.15, "DD-PBE0": -0.5, "HISS": -0.2, "HSE06, relaxed": 0.12}, "of_which_the_images'_correction_in_r²SCAN_eV": 0.14, "to_add_for_a_free_energy_eV": {"for its H, against 0.05 bar of H₂": {"100 °C": 0.28}}}, {"charge": "−1", "searched_as": "a hydroxyl beside two trapped electrons", "starting_structures": "97, of which 21 went to another place or bonding, 18 gave electrons to the conduction band and 10 trapped their charge elsewhere in the film, but the structure given came from a search of the whole cell, whose runs are in that one's record", "hydrogen_is": "a hydroxyl", "hydrogen": [{"nearest_O_Å": 0.972, "next_O_Å": 2.22, "between_those_O_Å": 3.17, "nearest_O's_metals": "Zn at 1.93 Å (4 O), In at 2.06 Å (5 O)", "Bader_charge_e": 0.61}], "trapped_electrons": {"of_the_highest_filled_level": "In with 3 O has 25% (and gains 0.77 e), In with 4 O has 14% (and gains 0.36 e)", "closest_of_those_metals": "In–In at 2.96 Å, against 4.99 in the perfect film"}, "from_the_chosen_site_Å": 3.42, "film's_change": {"furthest_move": "In by 1.83 Å", "move_over_0.5_Å": "1 In and 1 O", "bonds_broken": "2 In–O", "bonds_made": "1 Zn–O"}, "atoms_within_3.5_Å_xyz": "H 0.00 0.00 0.00; O 0.30 0.07 -0.92; O -0.06 -0.30 2.20; O 0.24 2.20 0.89; In 0.31 2.10 -1.29; Zn -0.44 -0.74 -2.51; Zn 0.31 -2.08 1.76; O -0.39 -2.59 -2.07; O 1.25 -3.11 0.48; O -2.48 1.87 1.55", "H's_wavenumbers_cm⁻¹": [3609, 928, 646], "trapped_electrons'_Kohn–Sham_level_eV": {"r²SCAN": -0.58, "HSE06": -1.21, "DD-PBE0": -2.49, "HISS": -1.69, "HSE06, relaxed": -1.24}, "formation_energy_eV": {"r²SCAN": -0.09, "HSE06": -0.4, "DD-PBE0": -0.99, "HISS": -0.64, "HSE06, relaxed": -0.43}, "of_which_the_images'_correction_in_r²SCAN_eV": 0.15, "to_add_for_a_free_energy_eV": {"for its H, against 0.05 bar of H₂": {"100 °C": 0.44}}}], "level_(+1/−1)_from_the_conduction_edge_eV": {"r²SCAN": 0.49, "HSE06": 0.22, "DD-PBE0": -0.38, "HISS": -0.08, "HSE06, relaxed": 0.19}, "that_level_with_each_form_at_−1_eV": {"searched as H⁻ on metal": {"r²SCAN": 0.73, "HSE06": 0.5, "DD-PBE0": -0.14, "HISS": 0.15, "HSE06, relaxed": 0.47}, "searched as a hydroxyl beside two trapped electrons": {"r²SCAN": 0.49, "HSE06": 0.22, "DD-PBE0": -0.38, "HISS": -0.08, "HSE06, relaxed": 0.19}}, "stable_charge_at_the_conduction_edge,_before_any_hop": {"r²SCAN": "+1", "HSE06": "+1", "DD-PBE0": "−1", "HISS": "−1", "HSE06, relaxed": "+1"}, "those_methods_agree_on_it": false, "notes": ["At charge +1, the film doesn't go back once the defect is undone, but in r²SCAN stays 0.37 eV over where it began."], "note_on_the_runs": "A run of rough relaxations has up to four, with the time of all and the steps of the longest.", "run_times": ["rough r²SCAN relaxations of a search, in our DFT code, 29 runs (168 to 169 atoms): 73 to 681 s each on 8 vCPUs (AMD EPYC, Intel Xeon).", "relaxations with a learned potential, and not DFT, 2 runs (169 atoms): 4 to 7 s each on one shared H100.", "r²SCAN relaxation and single point, in our DFT code, 5 runs (168 to 169 atoms): 236 to 346 s each on 8 vCPUs (AMD EPYC).", "single points in HSE06, DD-PBE0, HISS, with the search for lower states, in our DFT code, 2 runs (169 atoms): 40 to 51 s each on one H200.", "HSE06 relaxation and single point, in our DFT code, 2 runs (169 atoms): 30 to 31 s each on one H200.", "r²SCAN force constants by finite differences, in our DFT code, 3 runs (169 atoms): 338 to 564 s each on 8 vCPUs (AMD EPYC).", "the molecule H₂ in each method, in our DFT code (2 atoms): 55 s on one H200.", "rough r²SCAN relaxations of a search, in our DFT code, 27 runs (168 to 169 atoms): 238 to 1,983 s each on 4 vCPUs (AMD EPYC, Intel Xeon).", "single points in HSE06, DD-PBE0, HISS, with the search for lower states, in our DFT code, 2 runs (168 to 169 atoms): 44 to 54 s each on one H100.", "HSE06 relaxation and single point, in our DFT code, 2 runs (168 to 169 atoms): 27 to 30 s each on one H100.", "rough r²SCAN relaxations of a search, in our DFT code (168 atoms): 8 s on one H200.", "r²SCAN relaxation and single point, in our DFT code (168 atoms): 14 s on one H200.", "single points in r²SCAN, HSE06, DD-PBE0, HISS, with the search for lower states, in our DFT code (168 atoms): 135 s on one H200.", "single points in HSE06, with the search for lower states, in our DFT code (168 atoms): 42 s on one H200."]}